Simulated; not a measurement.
{"formula": "LiErGe", "space_group": "P-62m", "property": "electric field gradients and quadrupole couplings", "method": {"name": "r²SCAN", "program": "our DFT code", "known_error": "In our tests on 74 crystals, 83 quadrupole couplings of various elements lay typically 10% from the measured ones, and within 25% four times in five, though small ones can be far off."}, "notes": ["The gradients are for atoms at rest. Vzz is the tensor's principal value of largest size. A coupling is the size of eQVzz/h, for the isotope's tabulated quadrupole moment Q (Stone, IAEA, INDC(NDS)-0833, 2021). A site's number counts its element's sites in the structure's order.", "In our tests on five metals of lanthanides with 4f in the core, each relaxed in both codes, our DFT code's and VASP's gradients at atoms other than the lanthanide and Pt differed by up to a quarter, and small ones and their asymmetries by more.", "Any hyperfine field from the 4f moments of Er is left out.", "The remaining notes are on the crystal's structure and ground state.", "Er is calculated as trivalent, with its 4f electrons held in the core, so their moment and levels are left out. Its PAW file is pslibrary's, regenerated with an added f projector that was set by agreement with VASP."], "caution": "Some of these results are doubtful; see the notes after them.", "values": {"sites": {"Li": {"Vzz_1e21_V_per_m2": 0.04, "asymmetry": 0.2, "Vzz_axis": "at right angles to c", "isotope": "7Li", "quadrupole_coupling_size_MHz": 0.043, "highest_NQR_line_MHz": 0.021}, "Er": {"Vzz_1e21_V_per_m2": null}, "Ge1": {"Vzz_1e21_V_per_m2": -4.88, "asymmetry": 0.0, "isotope": "73Ge", "quadrupole_coupling_size_MHz": 23.1, "highest_NQR_line_MHz": 3.86}, "Ge2": {"Vzz_1e21_V_per_m2": -1.4, "asymmetry": 0.0, "isotope": "73Ge", "quadrupole_coupling_size_MHz": 6.63, "highest_NQR_line_MHz": 1.1}}}, "structure": {"cell": {"a": 6.989, "c": 4.195}, "sites": [["Li", "3f", 0.2332, 0, 0], ["Er", "3g", 0.5763, 0, 0.5], ["Ge", "1b", 0, 0, 0.5], ["Ge", "2c", "1/3", "2/3", 0]], "relaxed_in": "r²SCAN", "starting_structure": "a calculated one from the Materials Project"}, "ground_state": {"method": "r²SCAN", "program": "our DFT code", "energy_above_hull_meV_per_atom": 0, "magnetic_order_without_4f_moments": "none"}, "notes_on_the_results": {"notes": ["In 10²¹ V/m², Vzz comes out as +15.1 (asymmetry 0.46) at Er. That isn't given as a value, since the 4f electrons are frozen as a round shell, which leaves out their own gradient.", "At Ge1 and Ge2, a coarser mesh of k-points may change the gradient by up to a quarter, or by 0.04 × 10²¹ V/m² where it is small.", "The remaining notes are on the crystal's structure and ground state.", "Learned potentials relaxed some other structures of this formula and put them higher, and DFT didn't calculate them, so one may still be lower.", "The ground state's bands, in r²SCAN, touch or overlap only slightly, and that functional can close a real gap."]}, "run_times": {"this_property": ["Our DFT code, r²SCAN single point with electric field gradients (9 atoms, 2,880 k-points): 18 s on 16 vCPUs (AMD EPYC).", "Our DFT code, r²SCAN single point with electric field gradients (9 atoms, 1,215 k-points): 19 s on 4 vCPUs (AMD EPYC).", "Together these used 6.1 vCPU-minutes."]}}